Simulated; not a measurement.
{"formula": "Ce2Br5Cl", "space_group": "Pm", "property": "effective masses", "method": {"name": "r²SCAN+U without spin–orbit coupling or phonons, as the bare bands' conductivity masses, averaged over each edge's carriers at 300 K", "program": "The DFT code and BoltzTraP2 26.3.1"}, "notes": ["A carrier's mass is the harmonic mean over directions.", "The distance to the next band is the least at one k-point, among the states within 0.1 eV of the edge.", "A density-of-states mass is that of one band with both spins which would hold as many carriers.", "The moments are held in their order, which a real crystal may have lost at 300 K. Another order, even of nearly the same energy, can halve or double a heavy mass.", "Values are capped at 50 mₑ. A heavier mass is only rough, and the interpolation's noise can make it far too light.", "These masses can depend strongly on the U, and with the same U two codes differed by a quarter in one of our tests. Real carriers in such a crystal may hop as small polarons, which are left out.", "Coordinates of k are in the reciprocal axes of the conventional cell.", "The remaining notes are on the crystal's structure and ground state.", "In our tests on UO₂, CeO₂ and CeF₃, the gap in r²SCAN+U was about 1 to 3 eV too narrow (against the measured gaps in Chen and Kaltsoyannis, J. Phys. Chem. C 126, 11426, 2022; Lukens et al., Chemical Science, 2023; and Itoh et al., Journal of Luminescence, 2009).", "r²SCAN+U can choose the wrong magnetic order, or give one to a crystal that really has none."], "caution": "Some of these results are doubtful; see the notes after them.", "structure": {"cell": {"a": 7.901, "b": 4.404, "c": 7.986, "beta": 118.58}, "sites": [["Ce", "1a", 0, 0, 0], ["Ce", "1b", 0.3296, 0.5, 0.6681], ["Br", "1a", 0.0481, 0, 0.4318], ["Br", "1a", 0.3682, 0, 0.9494], ["Br", "1a", 0.5856, 0, 0.6341], ["Br", "1b", 0.2788, 0.5, 0.2518], ["Br", "1b", 0.7525, 0.5, 0.037], ["Cl", "1b", 0.9864, 0.5, 0.7518]], "relaxed_in": "r²SCAN+U (U = 1 eV on Ce)", "starting_structure": "a calculated one from the Open Quantum Materials Database"}, "values": {"electron_mass_mₑ": "over 50", "electron_masses_by_direction_mₑ": {"along b": 30, "at 3° from c": "over 50", "at 3° from the normal to the bc plane": "over 50"}, "electron_density_of_states_mass_mₑ": 31, "effective_density_of_conduction_states_at_300_K_per_cm3": 4.3e+21, "conduction_bottom_at": "zone-boundary point k = (0.5, 0.5, 0)", "distance_to_the_next_conduction_band_of_its_spin_eV": 0.0, "distance_to_the_conduction_bottom_of_the_other_spin_eV": 0.89, "hole_mass_mₑ": 31, "hole_masses_by_direction_mₑ": {"along b": 11, "at 2° from [101]": "over 50", "along [10−1]": "over 50"}, "hole_density_of_states_mass_mₑ": 19, "effective_density_of_valence_states_at_300_K_per_cm3": 2e+21, "valence_top_at": "zone-boundary point k = (0.5, 0, 0)", "distance_to_the_next_valence_band_of_its_spin_eV": 0.0, "distance_to_the_valence_top_of_the_other_spin_eV": 0.63}, "ground_state": {"method": "r²SCAN+U", "program": "dft", "energy_above_hull_meV_per_atom": 4, "magnetic_order": "ferromagnetic", "kind_of_order_is_decided_in_this_method": false}, "notes_on_the_results": {"notes": ["Electrons, whose edge lies at the zone-boundary point k = (0.5, 0.5, 0): 29.8 mₑ along b, 920 at 3° from c and 950 at 3° from the normal to the bc plane, with a harmonic mean of 84. Their density-of-states mass, that of one band with both spins which would hold as many carriers as all their valleys do, is 30.6 mₑ. At the edge's own wavevector, the next band of its spin lies 0.01 eV higher. Among the states within 0.1 eV of the edge, that vertical distance falls to zero. The other spin's edge lies about 0.89 eV higher.", "Holes, whose edge lies at the zone-boundary point k = (0.5, 0, 0): 10.6 mₑ along b, 720 at 2° from [101] and 990 along [10−1], with a harmonic mean of 31.0. Their density-of-states mass, that of one band with both spins which would hold as many carriers as all their valleys do, is 18.8 mₑ. At the edge's own wavevector, the next band of its spin lies 0.01 eV lower. Among the states within 0.1 eV of the edge, that vertical distance falls to zero. The other spin's edge lies about 0.63 eV lower.", "HSE06 puts the valence top at Γ, so the holes' masses may differ from these.", "The gap of these bands, 1.93 eV, is well under HSE06's, 4.38, so their edges may be other states than the real ones, or have other shapes.", "The conduction band may be cerium's 4f, which r²SCAN misplaces.", "The remaining notes are on the crystal's structure and ground state.", "The magnetic order is undecided, since the lowest states are too close to rank with confidence.", "The gap depends on the order: in r²SCAN+U and on the same k-points, another state, with opposed spins and no net moment, has a gap that is 0.08 eV wider."], "on_the_method": {"known_error": "We have no test on magnets or on bands as narrow as its electrons' and holes', whose masses depend strongly on the functional and the U, and whose real carriers often hop as small polarons."}}, "run_times": {"this_property": ["r²SCAN+U single point with band energies, 5 runs (8 atoms, 200 k-points, spin-polarised): from 45 s (bands at 1 k-point) to 3.0 min (bands at 121 k-points) on 16 vCPUs, summing to 7.3 min.", "BoltzTraP2, band interpolation and Boltzmann transport (8 atoms, 8 bands, 202 irreducible k-points): 7 s on 4 vCPUs (Intel Xeon).", "Together these used 1.9 vCPU-hours."]}}